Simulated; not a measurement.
{"formula": "C17H17N3O4", "space_group": "P1", "property": "electric field gradients and quadrupole couplings", "method": {"name": "r²SCAN+rVV10", "program": "dft", "known_error": "In our tests on 74 crystals, 83 quadrupole couplings of various elements lay typically 10% from the measured ones, and within 25% four times in five, though small ones can be far off."}, "notes": ["The gradients are for atoms at rest. Vzz is the tensor's principal value of largest size. A coupling is the size of eQVzz/h, for the isotope's tabulated quadrupole moment Q (Stone, IAEA, INDC(NDS)-0833, 2021). A site's number counts its element's sites in the structure's order.", "Our tests had no ²H, and no ¹⁴N in a molecule. Where water or a CH₃, NH₃ or NH₄ group turns, a measured coupling is an average, and can be far smaller.", "The remaining notes are on the crystal's structure and ground state.", "In a crystal of molecules, the gap in r²SCAN+rVV10 was typically 35 to 45% narrower than by G₀W₀ in our tests."], "caution": "Some of these results are doubtful; see the notes after them.", "structure": {"cell": {"a": 6.607, "b": 7.234, "c": 8.837, "alpha": 113.17, "beta": 102.7, "gamma": 102.11}, "sites": [["C", "1a", 0, 0, 0], ["C", "1a", -0.0035, 0.6128, 0.21], ["C", "1a", 0.1625, 0.3839, 0.6761], ["C", "1a", 0.1888, 0.2319, 0.3684], ["C", "1a", 0.214, 0.6157, 0.8046], ["C", "1a", 0.2231, 0.0994, 0.0756], ["C", "1a", 0.2229, 0.6624, 0.261], ["C", "1a", 0.2929, 0.3561, 0.553], ["C", "1a", 0.2975, 0.8071, 0.4392], ["C", "1a", 0.322, 0.2191, 0.2591], ["C", "1a", 0.5166, 0.4609, 0.6213], ["C", "1a", 0.5235, 0.9276, 0.5612], ["C", "1a", 0.5499, 0.3304, 0.3353], ["C", "1a", 0.6453, 0.4498, 0.513], ["C", "1a", 0.817, 0.4702, 0.0414], ["C", "1a", 0.8681, 0.0124, 0.1065], ["C", "1a", 0.9599, 0.1222, 0.2855], ["H", "1a", -0.0129, 0.3133, 0.6033], ["H", "1a", 0.102, 0.6298, 0.8791], ["H", "1a", 0.1029, 0.2796, 0.8533], ["H", "1a", 0.1691, 0.1044, 0.6933], ["H", "1a", 0.1992, 0.7101, 0.7348], ["H", "1a", 0.3293, 0.0899, -0.0032], ["H", "1a", 0.3206, 0.6031, 0.1823], ["H", "1a", 0.3673, 0.3256, 0.8602], ["H", "1a", 0.3815, 0.6817, 0.8965], ["H", "1a", 0.596, 0.5548, 0.7617], ["H", "1a", 0.6461, 0.322, 0.2498], ["H", "1a", 0.681, 0.1619, 0.7968], ["H", "1a", 0.6918, 0.9331, 0.0469], ["H", "1a", 0.8194, 0.5398, 0.5706], ["H", "1a", 0.8026, 0.7394, 0.3634], ["H", "1a", 0.8531, 0.1218, 0.3623], ["H", "1a", 0.9242, 0.9124, 0.8588], ["O", "1a", 0.5313, 0.0396, 0.7221], ["O", "1a", 0.6266, 0.4738, 0.0339], ["O", "1a", 0.6861, 0.9275, 0.5155], ["O", "1a", 0.871, 0.3526, 0.9173], ["N", "1a", 0.1284, 0.8436, 0.4942], ["N", "1a", 0.2042, 0.2638, 0.7784], ["N", "1a", 0.9507, 0.7256, 0.3543]], "relaxed_in": "r²SCAN+rVV10", "starting_structure": "a measured one from the Crystallography Open Database"}, "values": {"sites": {"C1": {"Vzz_1e21_V_per_m2": 2.88, "asymmetry": 0.24}, "C2": {"Vzz_1e21_V_per_m2": -2.15, "asymmetry": 0.21}, "C3": {"Vzz_1e21_V_per_m2": 3.61, "asymmetry": 0.32}, "C4": {"Vzz_1e21_V_per_m2": 2.68, "asymmetry": 0.11}, "C5": {"Vzz_1e21_V_per_m2": 1.03, "asymmetry": 0.38}, "C6": {"Vzz_1e21_V_per_m2": 2.69, "asymmetry": 0.33}, "C7": {"Vzz_1e21_V_per_m2": 2.19, "asymmetry": 0.26}, "C8": {"Vzz_1e21_V_per_m2": 2.14, "asymmetry": 0.63}, "C9": {"Vzz_1e21_V_per_m2": -1.36, "asymmetry": 0.44}, "C10": {"Vzz_1e21_V_per_m2": 2.92, "asymmetry": 0.13}, "C11": {"Vzz_1e21_V_per_m2": 2.88, "asymmetry": 0.13}, "C12": {"Vzz_1e21_V_per_m2": 3.53, "asymmetry": 0.71}, "C13": {"Vzz_1e21_V_per_m2": 3.06, "asymmetry": 0.22}, "C14": {"Vzz_1e21_V_per_m2": 2.86, "asymmetry": 0.24}, "C15": {"Vzz_1e21_V_per_m2": 3.35, "asymmetry": 0.22}, "C16": {"Vzz_1e21_V_per_m2": 2.86, "asymmetry": 0.2}, "C17": {"Vzz_1e21_V_per_m2": 2.9, "asymmetry": 0.22}, "H1": {"Vzz_1e21_V_per_m2": 2.68, "asymmetry": 0.04, "isotope": "2H", "quadrupole_coupling_size_MHz": 0.185, "highest_NQR_line_MHz": 0.141}, "H2": {"Vzz_1e21_V_per_m2": 2.79, "asymmetry": 0.02, "isotope": "2H", "quadrupole_coupling_size_MHz": 0.193, "highest_NQR_line_MHz": 0.145}, "H3": {"Vzz_1e21_V_per_m2": 2.71, "asymmetry": 0.01, "isotope": "2H", "quadrupole_coupling_size_MHz": 0.187, "highest_NQR_line_MHz": 0.141}, "H4": {"Vzz_1e21_V_per_m2": 2.53, "asymmetry": 0.05, "isotope": "2H", "quadrupole_coupling_size_MHz": 0.175, "highest_NQR_line_MHz": 0.133}, "H5": {"Vzz_1e21_V_per_m2": 2.75, "asymmetry": 0.04, "isotope": "2H", "quadrupole_coupling_size_MHz": 0.19, "highest_NQR_line_MHz": 0.144}, "H6": {"Vzz_1e21_V_per_m2": 2.83, "asymmetry": 0.07, "isotope": "2H", "quadrupole_coupling_size_MHz": 0.195, "highest_NQR_line_MHz": 0.15}, "H7": {"Vzz_1e21_V_per_m2": 2.95, "asymmetry": 0.05, "isotope": "2H", "quadrupole_coupling_size_MHz": 0.204, "highest_NQR_line_MHz": 0.156}, "H8": {"Vzz_1e21_V_per_m2": 2.39, "asymmetry": 0.05, "isotope": "2H", "quadrupole_coupling_size_MHz": 0.165, "highest_NQR_line_MHz": 0.126}, "H9": {"Vzz_1e21_V_per_m2": 2.81, "asymmetry": 0.04, "isotope": "2H", "quadrupole_coupling_size_MHz": 0.194, "highest_NQR_line_MHz": 0.147}, "H10": {"Vzz_1e21_V_per_m2": 2.85, "asymmetry": 0.08, "isotope": "2H", "quadrupole_coupling_size_MHz": 0.197, "highest_NQR_line_MHz": 0.151}, "H11": {"Vzz_1e21_V_per_m2": 2.88, "asymmetry": 0.07, "isotope": "2H", "quadrupole_coupling_size_MHz": 0.199, "highest_NQR_line_MHz": 0.153}, "H12": {"Vzz_1e21_V_per_m2": 1.67, "asymmetry": 0.22, "isotope": "2H", "quadrupole_coupling_size_MHz": 0.115, "highest_NQR_line_MHz": 0.093}, "H13": {"Vzz_1e21_V_per_m2": 2.92, "asymmetry": 0.06, "isotope": "2H", "quadrupole_coupling_size_MHz": 0.202, "highest_NQR_line_MHz": 0.154}, "H14": {"Vzz_1e21_V_per_m2": 2.9, "asymmetry": 0.06, "isotope": "2H", "quadrupole_coupling_size_MHz": 0.2, "highest_NQR_line_MHz": 0.153}, "H15": {"Vzz_1e21_V_per_m2": 3.09, "asymmetry": 0.12, "isotope": "2H", "quadrupole_coupling_size_MHz": 0.213, "highest_NQR_line_MHz": 0.167}, "H16": {"Vzz_1e21_V_per_m2": 2.84, "asymmetry": 0.08, "isotope": "2H", "quadrupole_coupling_size_MHz": 0.196, "highest_NQR_line_MHz": 0.151}, "H17": {"Vzz_1e21_V_per_m2": 2.85, "asymmetry": 0.06, "isotope": "2H", "quadrupole_coupling_size_MHz": 0.197, "highest_NQR_line_MHz": 0.151}, "O1": {"Vzz_1e21_V_per_m2": 12.2, "asymmetry": 0.41, "isotope": "17O", "quadrupole_coupling_size_MHz": 7.57, "highest_NQR_line_MHz": 2.2}, "O2": {"Vzz_1e21_V_per_m2": -13.2, "asymmetry": 0.46, "isotope": "17O", "quadrupole_coupling_size_MHz": 8.17, "highest_NQR_line_MHz": 2.36}, "O3": {"Vzz_1e21_V_per_m2": -14.1, "asymmetry": 0.23, "isotope": "17O", "quadrupole_coupling_size_MHz": 8.75, "highest_NQR_line_MHz": 2.6}, "O4": {"Vzz_1e21_V_per_m2": -11.1, "asymmetry": 0.9, "isotope": "17O", "quadrupole_coupling_size_MHz": 6.89, "highest_NQR_line_MHz": 1.85}, "N1": {"Vzz_1e21_V_per_m2": -8.43, "asymmetry": 0.62, "Vzz_axis": "at 68° to its shortest bond (to N)", "isotope": "14N", "quadrupole_coupling_size_MHz": 4.17, "highest_NQR_line_MHz": 3.77}, "N2": {"Vzz_1e21_V_per_m2": 2.27, "asymmetry": 0.15, "Vzz_axis": "towards a neighbouring C", "isotope": "14N", "quadrupole_coupling_size_MHz": 1.12, "highest_NQR_line_MHz": 0.882}, "N3": {"Vzz_1e21_V_per_m2": 4.95, "asymmetry": 0.86, "Vzz_axis": "at 74° to the line to its nearest atom, an H", "isotope": "14N", "quadrupole_coupling_size_MHz": 2.44, "highest_NQR_line_MHz": 2.36}}}, "ground_state": {"method": "r²SCAN+rVV10", "program": "dft", "energy_above_hull_meV_per_atom": 166, "magnetic_order": "none"}, "notes_on_the_results": {"notes": ["By Löwdin's projections, N1's p orbital along the axis of Vzz holds 1.52 electrons, and the two across it 1.12 each on average; N2's p orbital along the axis of Vzz holds 1.27 electrons, and the two across it 1.41 each on average; N3's p orbital along the axis of Vzz holds 1.08 electrons, and the two across it 1.38 each on average. These counts move charge from anions to cations, so they compare only between sites with like neighbours, and to about 0.03 electron. In our tests such counts followed large changes of a gradient, but not always those of about 10%.", "Where the asymmetry is near 1, Vzz's sign and axis say little."]}, "run_times": {"this_property": ["r²SCAN+rVV10 single point with electric field gradients (41 atoms, 120 k-points): 31 s on 16 vCPUs (Intel Xeon).", "r²SCAN+rVV10 single point (41 atoms, 120 k-points): 47 s on 16 vCPUs (Intel Xeon).", "Together these used 21 vCPU-minutes."]}}